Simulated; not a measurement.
{"formula": "Cs2FeCuH6", "space_group": "P-3m1", "property": "altermagnetism and spin splitting", "method": {"name": "r²SCAN", "program": "dft", "known_error": "Its classing of a given order agreed with a second analysis for all 137 antiferromagnets in our tests, so it is as sure as the calculated order and structure."}, "notes": ["These values belong to the calculated collinear order, which may well not be the real one, and another order would have others.", "The remaining notes are on the crystal's structure and ground state.", "r²SCAN can choose the wrong magnetic order, or give one to a crystal that really has none.", "r²SCAN puts the magnetic metals Cr, Fe and Co too low in energy beside many of their compounds, so this crystal's energy above the hull may be too high."], "caution": "The crystal's structure or ground state is in some doubt; see the notes after the results.", "structure": {"cell": {"a": 6.203, "c": 4.741}, "sites": [["Cs", "2d", "1/3", "2/3", 0.2741], ["Fe", "1a", 0, 0, 0], ["Cu", "1b", 0, 0, 0.5], ["H", "6i", 0.1182, 0.8818, 0.7859]], "relaxed_in": "r²SCAN", "starting_structure": "a calculated one, made by putting other elements into a structure from the Materials Project or the Crystallography Open Database and relaxing it with the learned potential PET-OMat"}, "values": {"is_altermagnet": false, "largest_spin_moment_within_a_sphere_μB": 0.97}, "ground_state": {"method": "r²SCAN", "program": "dft", "energy_above_hull_meV_per_atom": 15, "magnetic_order": "antiferromagnetic"}, "notes_on_the_results": {"notes": ["In the calculated order, spins are opposed in all of the Fe–Fe pairs at 4.74 Å and in 2/3 at 6.20 Å. The real crystal's pattern can be another.", "It isn't an altermagnet, since a translation takes one spin's atoms to the other's, which makes the two spins' bands the same at every k-point. None of the orders that were searched is one.", "The remaining notes are on the crystal's structure and ground state.", "In its magnetic order, a distortion strains the crystal by up to 0.4% and shifts atoms by up to 0.04 Å, which is averaged out in the structure that is given.", "Without a U, the gap in r²SCAN of a compound with moments on an open d shell can be several times too narrow."]}}